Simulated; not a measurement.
{"formula": "NaLiPo", "space_group": "P4/nmm", "property": "refractive index and optical absorption", "method": {"name": "r²SCAN+rVV10 by independent particles, moved to HSE06's gap, without excitons, local fields, phonons or spin–orbit coupling", "program": "dft", "known_error": "In our test on PbTe, whose gap spin–orbit coupling nearly closes, this method falsely made it a solar cell of 28% efficiency."}, "notes": ["If p, d or f levels of Po form a band edge, spin–orbit coupling mixes them, which can shrink the spread between polarisations.", "The onsets share the error of HSE06's gap. We have no test against measurement on compounds of Po or At, and in our tests on 56 of Tl, Pb or Bi, HSE06 without spin–orbit coupling missed the measured gap by 0.5 eV on average, and was usually too wide.", "The remaining notes are on the crystal's structure and ground state.", "Nearly all the compounds of Po from which the hull is built are copies of like elements' compounds, so a missing competing phase is likelier than usual.", "Without spin–orbit coupling, the gap in r²SCAN+rVV10 of a compound of Pb, Bi or Po can be far wider than the real one, as it is in PbTe and Bi₂Te₃.", "With spin–orbit coupling a gap in r²SCAN+rVV10 is usually too narrow, so it needn't be nearer the real one than the gap without."], "caution": "Some of these results are doubtful; see the notes after them.", "values": {"refractive_index_at_long_wavelengths": 2.43, "electronic_permittivity": 5.89, "refractive_index_at_589_nm": 2.75, "refractive_index_at_589_nm_by_polarisation": {"across c": 2.77, "along c": 2.71}, "birefringence_at_long_wavelengths": 0.011, "birefringence_at_589_nm": 0.058, "abbe_number": null, "onset_of_direct_absorption_at_1_per_μm_eV": 2.01, "onset_above_band_gap_eV": 0.06, "onset_of_direct_absorption_at_10_per_μm_eV": 3.14, "direct_absorption_at_589_nm_per_μm": 1.6, "efficiency_of_an_ideal_solar_cell_0.5_μm_thick_by_direct_absorption_percent": 21.3}, "structure": {"origin_choice": 2, "cell": {"a": 4.615, "c": 7.499}, "sites": [["Na", "2c", 0.25, 0.25, 0.3431], ["Li", "2a", 0.75, 0.25, 0], ["Po", "2c", 0.25, 0.25, 0.7699]], "relaxed_in": "r²SCAN+rVV10", "starting_structure": "a guess, made by putting other elements into another crystal's structure, with its cell estimated from like compounds, by learned potentials and a fit to DFT's volumes"}, "ground_state": {"method": "r²SCAN+rVV10", "program": "dft", "energy_above_hull_meV_per_atom": 0, "magnetic_order": "none"}, "notes_on_the_results": {"notes": ["Spin–orbit coupling takes much of HSE06's gap, so this spectrum, which lacks it, may be far from the real one.", "Every transition is moved up by 0.07 eV, which makes the least direct gap 1.95 eV, as in HSE06. That is also its band gap.", "The transition across r²SCAN+rVV10's least direct gap, at Γ, is allowed: its Kane energy 2|p|²/m is 7.61 eV, as a mean over polarisations (11 across c and 0.00 along c). That is summed over the 2 transitions within about 0.03 eV of the lowest.", "Some polarisation reaches 1 per μm at 1.98 eV, and at 2.24 eV all of them do, a spread of 0.26 eV. By axis, it is first reached at 1.98 eV across c and 2.24 eV along c.", "Up to 9 eV, the mean ε₂, smoothed by 0.1 eV, has peaks of 13 at 4.5 eV and 9.7 at 5.9 eV.", "Light of 589 nm lies above the direct gap, so the index there is the real part of a complex one, which we haven't tested and which can change fast with the wavelength. The mean index rises by 0.1588 from 656 to 486 nm, for an Abbe number of 11.0, which doesn't count, since the crystal absorbs at or near those wavelengths.", "Sunlight (AM1.5G) offers 15.8 mA/cm² above the band gap of 1.95 eV, of which a film 500 nm thick on a mirror, with no reflection at its front, absorbs 14.0. With only the radiative loss of a perfect absorber with that gap, a film's efficiency would be 21.3%.", "Spin–orbit coupling, which is left out, narrows the least direct gap by 0.80 eV, and may move the onsets by as much. The absorption at 589 nm could then be much stronger. A solar cell's efficiency could be far from this one."]}, "run_times": {"this_property": ["HSE06 single point with band energies (6 atoms, 75 k-points, bands at 5 k-points): 16 s on 16 vCPUs (Intel Xeon).", "r²SCAN+rVV10 single point with independent-particle optics, 2 runs (6 atoms, 100 k-points): 13 s (1 k-point for the optics, 12 empty bands) and 2.3 min (30 empty bands, k·p interpolation between the k-points) on 4 vCPUs (Intel Xeon).", "Together these used 14 vCPU-minutes."]}}